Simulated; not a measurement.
{"material": "amorphous Tb₀.₇Ba₀.₃O₀.₉₈N₀.₂₅ on 4H-SiC", "family": "amorphous insulators on GaN and silicon carbide", "design": {"channel": "4H-SiC", "host": "Tb", "guest": "Ba", "share": 0.3, "nitrogen": 0.2}, "what": "one cell of amorphous Tb₀.₇Ba₀.₃O₀.₉₈N₀.₂₅", "formula": "Ba13Tb30N10O43", "method": "Quenched from the melt with the learned potential PET-MAD, which also gave the vibrations, and relaxed with its cell in r²SCAN (our DFT code). The gap with vibrations is from one snapshot, so its difference from the gap at rest is noisy. A gap is at Γ. It passes over one filled level for every 20 anions, and up to as many empty ones that are spread over fewer than ten atoms. The optical permittivity is from r²SCAN in VASP.", "check_against_measurements": {"summary": "Barriers for holes were compared with 18 photoemission values from three groups, mostly of simple oxides on GaN. A change of insulator within one group's values was 0.63 eV off, against 1.03 eV for predicting no change, but among the metal oxides alone it was hardly better than predicting no change. Barriers for electrons failed the same check (1.6 eV off, no better than no change), and oxynitrides, the interface's own dipole and the other properties are unchecked.", "properties": {"barrier for holes": {"bar": "missed, with an error in a change of 0.63 eV, where 0.5 was allowed and predicting no change gives 1.03", "least_change_taken_as_resolved": "0.65 eV"}}, "failed": {"barrier for electrons": "an error in a change of 1.63 eV, against a bar of 0.50 and 1.60 for predicting no change"}}, "caveats": ["The learned potential treated Tb as Y. DFT has Tb with its 4f shell in the core, so the edges leave out any 4f levels.", "By our own rule, a cell is partly crystallised if its cations' strongest Bragg peak is over half a perfect crystal's. Glassy ones have 0.15 to 0.4 of it, and some lie between.", "The hybrid's gaps of these glasses can miss those of real films by about 2 eV either way. Silica's is 9.9 eV against a measured 8.9 (Afanas'ev and Stesmans, 2000), and MgO's barriers on GaN are 2.3 eV for holes and 0.1 for electrons, against a measured 1.2 and 2.8 (Supardan and colleagues, 2019)."], "caution": "Some of these results are doubtful; see the notes after them.", "quench_ps": 13.8, "partly_crystallised": false, "density_g_cm3": 6.586, "optical_permittivity_zz": 4.147, "gap_ev": {"r2scan": 1.621, "hse06": 2.348, "dielectric_dependent_pbe0": 3.008, "dielectric_dependent_pbe0_with_vibrations": 2.785}, "cations": {"Ba": {"anions_around": 5.0, "median_bond_angstrom": 2.676}, "Tb": {"anions_around": 5.467, "median_bond_angstrom": 2.298}}, "largest_force_left_ev_angstrom": 0.038, "structure_from_learned_potential": {"lattice_angstrom": [[12.376, 0.0, 0.0], [0.0, 12.376, 0.0], [0.0, 0.0, 12.376]], "sites_fractional": [["O", 0.2945, 0.3009, 0.073], ["O", 0.6247, 0.491, 0.6944], ["Ba", 0.298, 0.4263, 0.9166], ["Ba", 0.0709, 0.5701, 0.7743], ["O", 0.6251, 0.0561, 0.5797], ["Tb", 0.5826, 0.6958, 0.0406], ["Tb", 0.9336, 0.9323, 0.2797], ["O", 0.7545, 0.6172, 0.0852], ["Tb", 0.4857, 0.0267, 0.7071], ["Ba", 0.1076, 0.8376, 0.0379], ["O", 0.945, 0.878, 0.9151], ["Tb", 0.767, 0.7193, 0.2537], ["O", 0.5504, 0.8143, 0.4631], ["Ba", 0.6217, 0.5425, 0.4788], ["Tb", 0.8565, 0.7219, 0.9874], ["O", 0.9518, 0.0741, 0.1346], ["Ba", 0.4723, 0.8847, 0.272], ["O", 0.6248, 0.979, 0.8102], ["O", 0.7629, 0.2436, 0.2589], ["O", 0.694, 0.8332, 0.9656], ["Tb", 0.1547, 0.3051, 0.4505], ["N", 0.3357, 0.9397, 0.6654], ["Tb", 0.9233, 0.814, 0.5618], ["Tb", 0.5575, 0.3221, 0.6711], ["Tb", 0.2478, 0.013, 0.8129], ["O", 0.9233, 0.0833, 0.3759], ["Ba", 0.761, 0.2088, 0.4634], ["O", 0.8567, 0.0973, 0.8709], ["N", 0.8416, 0.8263, 0.4007], ["O", 0.8112, 0.3866, 0.9292], ["Tb", 0.1954, 0.0567, 0.2412], ["O", 0.2102, 0.8423, 0.8534], ["Ba", 0.7572, 0.4388, 0.1924], ["Tb", 0.4251, 0.7681, 0.572], ["Tb", 0.3567, 0.1508, 0.0129], ["Tb", 0.7418, 0.0668, 0.7087], ["O", 0.6054, 0.3342, 0.5046], ["Tb", 0.7521, 0.22, 0.925], ["N", 0.8732, 0.8325, 0.1408], ["O", 0.4439, 0.1844, 0.6463], ["Tb", 0.7684, 0.498, 0.7907], ["Tb", 0.0104, 0.0974, 0.5249], ["Ba", 0.132, 0.7132, 0.3763], ["Tb", 0.9579, 0.459, 0.0059], ["O", 0.2959, 0.6559, 0.7224], ["O", 0.0818, 0.3956, 0.9068], ["O", 0.7864, 0.5627, 0.3438], ["N", 0.8052, 0.894, 0.6715], ["O", 0.7844, 0.6637, 0.8285], ["O", 0.5967, 0.7293, 0.2124], ["N", 0.0636, 0.9313, 0.6005], ["O", 0.465, 0.8307, 0.017], ["O", 0.0438, 0.6826, 0.5931], ["N", 0.6285, 0.023, 0.332], ["Tb", 0.6401, 0.1278, 0.199], ["Ba", 0.9508, 0.5028, 0.4844], ["O", 0.6744, 0.2338, 0.7736], ["N", 0.4572, 0.6127, 0.922], ["Tb", 0.5602, 0.9723, 0.9778], ["O", 0.1794, 0.1564, 0.5622], ["N", 0.2619, 0.7929, 0.4995], ["O", 0.326, 0.3353, 0.5052], ["Tb", 0.9442, 0.2133, 0.246], ["Tb", 0.2815, 0.5023, 0.5493], ["Tb", 0.4713, 0.5706, 0.7451], ["O", 0.9813, 0.2878, 0.4888], ["O", 0.318, 0.0363, 0.3622], ["Tb", 0.966, 0.978, 0.769], ["O", 0.1687, 0.403, 0.6552], ["O", 0.1286, 0.2152, 0.2918], ["O", 0.1096, 0.9064, 0.2648], ["O", 0.0891, 0.0857, 0.8165], ["O", 0.0079, 0.6284, 0.9806], ["O", 0.4054, 0.403, 0.7321], ["O", 0.7013, 0.0874, 0.0371], ["Ba", 0.0846, 0.1933, 0.9875], ["Tb", 0.2435, 0.9764, 0.5164], ["O", 0.224, 0.0484, 0.0661], ["Tb", 0.1816, 0.7852, 0.661], ["N", 0.1623, 0.4886, 0.4101], ["Tb", 0.8437, 0.9746, 0.0262], ["O", 0.517, 0.7631, 0.7353], ["Tb", 0.6843, 0.9205, 0.4683], ["Ba", 0.4598, 0.1827, 0.4387], ["Tb", 0.3832, 0.7697, 0.8675], ["Ba", 0.9994, 0.2911, 0.7231], ["N", 0.971, 0.3698, 0.1558], ["O", 0.4898, 0.0852, 0.1104], ["O", 0.4174, 0.0258, 0.881], ["O", 0.4415, 0.5912, 0.5572], ["Ba", 0.1741, 0.4106, 0.2019], ["O", 0.8957, 0.1235, 0.6462], ["O", 0.9026, 0.471, 0.6913], ["Tb", 0.2898, 0.2657, 0.6783], ["Tb", 0.6888, 0.8081, 0.7818], ["O", 0.2804, 0.2039, 0.8494]]}, "structure_after_r2scan": {"lattice_angstrom": [[12.293, -0.338, -0.665], [-0.338, 12.366, -0.038], [-0.665, -0.038, 12.288]], "sites_fractional": [["O", 0.2947, 0.2475, 0.0829], ["O", 0.6376, 0.4865, 0.6807], ["Ba", 0.3639, 0.3936, 0.943], ["Ba", 0.1549, 0.5571, 0.7985], ["O", 0.6541, 0.1009, 0.5791], ["Tb", 0.5632, 0.7112, 0.0398], ["Tb", 0.917, 0.9404, 0.303], ["O", 0.7161, 0.6329, 0.1085], ["Tb", 0.4874, 0.009, 0.6659], ["Ba", 0.1389, 0.835, 0.0025], ["O", 0.9365, 0.8602, 0.9356], ["Tb", 0.7357, 0.732, 0.2716], ["O", 0.5113, 0.9049, 0.51], ["Ba", 0.6125, 0.5265, 0.4692], ["Tb", 0.8475, 0.7115, 0.0234], ["O", 0.9764, 0.0563, 0.1548], ["Ba", 0.4437, 0.9201, 0.2263], ["O", 0.627, 0.9886, 0.7923], ["O", 0.7688, 0.2728, 0.2391], ["O", 0.6852, 0.8469, 0.9693], ["Tb", 0.1338, 0.3164, 0.4489], ["N", 0.3211, 0.9029, 0.6472], ["Tb", 0.9015, 0.8127, 0.5711], ["Tb", 0.5832, 0.3066, 0.67], ["Tb", 0.2366, 0.0404, 0.7313], ["O", 0.9092, 0.1039, 0.3763], ["Ba", 0.7653, 0.2331, 0.4488], ["O", 0.8867, 0.0927, 0.8965], ["N", 0.8059, 0.8529, 0.4141], ["O", 0.7874, 0.4204, 0.9671], ["Tb", 0.1672, 0.0571, 0.24], ["O", 0.1972, 0.7605, 0.8315], ["Ba", 0.8102, 0.4699, 0.1827], ["Tb", 0.4143, 0.7631, 0.5589], ["Tb", 0.3271, 0.101, 0.9879], ["Tb", 0.7635, 0.0849, 0.7269], ["O", 0.5995, 0.3308, 0.4974], ["Tb", 0.7995, 0.2393, 0.9603], ["N", 0.8527, 0.8315, 0.1654], ["O", 0.4397, 0.1763, 0.6312], ["Tb", 0.7749, 0.4943, 0.8101], ["Tb", 0.0093, 0.0896, 0.5378], ["Ba", 0.0742, 0.6839, 0.3107], ["Tb", 0.9864, 0.4579, 0.9879], ["O", 0.3086, 0.644, 0.6805], ["O", 0.1602, 0.4372, 0.9732], ["O", 0.7926, 0.5805, 0.3613], ["N", 0.8119, 0.9007, 0.6881], ["O", 0.7668, 0.6608, 0.8525], ["O", 0.5615, 0.7529, 0.2164], ["N", 0.0623, 0.926, 0.6133], ["O", 0.4523, 0.8476, 0.9942], ["O", 0.0118, 0.6743, 0.6052], ["N", 0.6088, 0.0631, 0.3196], ["Tb", 0.63, 0.1572, 0.1794], ["Ba", 0.9435, 0.5055, 0.5055], ["O", 0.729, 0.2605, 0.7821], ["N", 0.4448, 0.6129, 0.9067], ["Tb", 0.5604, 0.9859, 0.9524], ["O", 0.1763, 0.1586, 0.5852], ["N", 0.2382, 0.742, 0.4641], ["O", 0.3127, 0.3544, 0.4839], ["Tb", 0.9392, 0.2092, 0.2278], ["Tb", 0.2657, 0.537, 0.5171], ["Tb", 0.4831, 0.5667, 0.7331], ["O", 0.9754, 0.2915, 0.5213], ["O", 0.3068, 0.0273, 0.3555], ["Tb", 0.9734, 0.9632, 0.7903], ["O", 0.1802, 0.421, 0.636], ["O", 0.1196, 0.2256, 0.2877], ["O", 0.0929, 0.9222, 0.3307], ["O", 0.1445, 0.0058, 0.8702], ["O", 0.9793, 0.6039, 0.0884], ["O", 0.445, 0.3875, 0.7502], ["O", 0.7161, 0.0966, 0.0441], ["Ba", 0.0897, 0.176, 0.9856], ["Tb", 0.226, 0.9227, 0.4685], ["O", 0.2397, 0.9986, 0.1009], ["Tb", 0.1682, 0.7703, 0.6466], ["N", 0.114, 0.4868, 0.3862], ["Tb", 0.8428, 0.966, 0.0351], ["O", 0.5236, 0.7571, 0.7244], ["Tb", 0.6668, 0.9627, 0.4623], ["Ba", 0.4404, 0.191, 0.4205], ["Tb", 0.379, 0.7726, 0.835], ["Ba", 0.0331, 0.2983, 0.7267], ["N", 0.9583, 0.2975, 0.0676], ["O", 0.4867, 0.0866, 0.0749], ["O", 0.4069, 0.0292, 0.8404], ["O", 0.4461, 0.5887, 0.5355], ["Ba", 0.2006, 0.3892, 0.1854], ["O", 0.9351, 0.1161, 0.6829], ["O", 0.949, 0.4666, 0.8051], ["Tb", 0.3083, 0.2901, 0.6618], ["Tb", 0.694, 0.8119, 0.7897], ["O", 0.2549, 0.2156, 0.8212]]}, "notes_on_the_results": {"known_limit": "Against 12 measured cases on GaN and SiC, ten of this method's conduction edges were within about 0.8 eV, as often high as low. MgO's was about 3 eV too low, and that of an oxide of Al and Ti 1.5 eV too high. So a change in the barrier for electrons between insulators was no better than predicting none. Where our DFT code holds a lanthanide's 4f shell in the core, it uses pslibrary's PAW files with an added f projector. That projector was set by agreement with VASP, so a repeat in VASP isn't wholly independent. "}, "run_times": ["r²SCAN and HSE06 on the channel's crystal in our DFT code (8 atoms): 8 s on 16 vCPUs (Intel Xeon).", "melt, quench and vibrations of the glass with PET-MAD, 6 runs (96 atoms): 1,498 to 1,754 s each on 4 vCPUs (AMD EPYC).", "r²SCAN relaxation of the glass in our DFT code, 6 runs (96 atoms): 163 to 958 s each on 16 vCPUs (AMD EPYC, Intel Xeon).", "levels of the glass in our DFT code, once with HSE06 and twice with dielectric-dependent PBE0, 6 runs (96 atoms): 318 to 675 s each on 16 vCPUs (AMD EPYC, Intel Xeon).", "melt and quench of the insulator on the channel with PET-MAD, 10 runs (268 atoms): 740 to 1,811 s each on 16 vCPUs (AMD EPYC, Intel Xeon).", "r²SCAN relaxation of the stack in our DFT code, 10 runs (364 atoms): 273 to 986 s each on 16 vCPUs (AMD EPYC, Intel Xeon)."]}